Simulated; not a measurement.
{"formula": "CoHfF6", "space_group": "R-3", "property": "magnetic ground state among collinear orders", "method": {"name": "r²SCAN+U (U = 2.3 eV on Co)", "program": "dft", "known_error": "On oxides and halides with a U in our tests, it told rightly whether a magnet has a net moment or is an antiferromagnet in 158 of 184, missed measured ordered moments by 0.3 μB on average, and gave an order to 10 of 11 that really have none. Its competing phases and elements may have used one too. Put on one zero, their energies agreed within 0.13 meV per atom in nine of ten, but about one magnetic run in fifty ended in another state."}, "notes": ["The moments are spins alone, and a site's is that within a sphere whose radius is about 0.4 of its atom's shortest bond.", "The values with spin–orbit coupling rest on a further run, with no atom moved and the spins started along c. All the others leave it out.", "In our tests on five chlorides and bromides, the gap in r²SCAN with a U was up to 1.5 eV too narrow. We have tested no fluoride, whose gap may be several eV too narrow."], "caution": "Some of these results are doubtful; see the notes after them.", "values": {"magnetic_order": "antiferromagnetic", "kind_of_order_is_decided_in_this_method": true, "net_moment_μB_per_formula_unit": 0.0, "site_moments_μB": {"Co": [2.66, -2.66]}, "with_spin_orbit": {"sizes_of_spin_moments_μB": {"Co": 2.66}}, "without_it_on_the_same_k_points": {"sizes_of_spin_moments_μB": {"Co": 2.66}}, "list_of_orders": [{"order": "the ground state's order (spins opposed in 2/3 of the Co–Co pairs at 5.44 Å and 1/3 at 5.59 Å)", "energy_meV_per_magnetic_atom": -0.9}, {"order": "spins opposed in none of the Co–Co pairs at 5.44 Å and all at 5.59 Å", "energy_meV_per_magnetic_atom": -0.9}, {"order": "spins opposed in 2/3 of the Co–Co pairs at 5.44 Å and 2/3 at 5.59 Å", "energy_meV_per_magnetic_atom": -0.1}, {"order": "parallel spins", "energy_meV_per_magnetic_atom": 0}]}, "structure": {"cell": {"a": 5.443, "c": 13.874}, "sites": [["Co", "3a", 0, 0, 0], ["Hf", "3b", 0, 0, 0.5], ["F", "18f", 0.004, 0.4071, 0.2499]], "relaxed_in": "r²SCAN+U (U = 2.3 eV on Co)", "starting_structure": "a calculated one from the Alexandria database"}, "ground_state": {"method": "r²SCAN+U", "program": "dft", "energy_above_hull_meV_per_atom": 15}, "notes_on_the_results": {"notes": ["By their coarse meshes of k-points, the list's energies can be several meV off.", "The lowest orders that were compared lie within 1 meV per magnetic atom of each other, so in this method the crystal would order only below about 10 K, if at all, unless other pairs of spins couple more strongly.", "Spins are opposed in 2/3 of the Co–Co pairs at 5.44 Å and in 1/3 at 5.59 Å. The spins form alternating (101) layers, 4.5 Å apart.", "This is the lowest state found from five collinear starts. The list's distances and energies, per Co, are from rougher runs with fewer k-points, on the structure relaxed from parallel spins. With the full k-points, and relaxed only where that promised a gain, this state lies 0.9 meV per Co below parallel spins. Relaxing this order promised next to no gain, so its structure is the one to which the parallel start relaxed. The list leaves out the state without moments, which lies at +3009.", "The electrons with a U may settle in several states, and this is the lowest that a search found in this cell."]}}